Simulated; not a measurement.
{"formula": "Sr3CuTa2O9", "space_group": "C2/m", "property": "relaxed structure and formation energy", "method": {"name": "r²SCAN", "program": "dft", "known_error": "On oxides and halides in our tests, it missed measured formation enthalpies by 0.07 eV per atom and volumes by 1% on average. Its competing phases and elements may have used any of our builds. Put on one zero, their energies agreed within 0.13 meV per atom in nine of ten, but about one magnetic run in fifty ended in another state."}, "notes": ["A learned potential took the relaxation's first steps, and DFT finished it. No distortion of lower symmetry was looked for, except any that an order of spins or orbitals brings, so the crystal may be unstable against one.", "The values with spin–orbit coupling rest on a further run, with no atom moved and the spins started along c. All the others leave it out.", "The hull is built from a list of measured and predicted phases of these elements, in the same method. Most of those were relaxed by a learned potential and then loosely by DFT, which in a few left the potential's cell as it was.", "In our tests the cohesive energies of 22 transition metals missed by 0.4 eV per atom on average, and a compound carries its elements' errors in proportion.", "A label such as Sr1 counts that element's sites, in the structure's order.", "The formation energy is relative to fcc Sr (ferromagnetic in r²SCAN, unlike the real metal; the moments lower that metal by about 8 meV per Sr atom), fcc Cu, bcc Ta and O₂ molecules.", "Our list of phases has no other structure of this formula, so none was compared.", "Its gap is called direct or indirect in the zone of the magnetic cell, which is twice as large as the crystal's primitive cell and folds its bands.", "r²SCAN can choose the wrong magnetic order, or give one to a crystal that really has none."], "caution": "Some of these results are doubtful; see the notes after them.", "values": {"formation_energy_eV_per_atom": -2.956, "energy_above_hull_meV_per_atom": 17, "cohesive_energy_eV_per_atom": 6.34, "band_gap_eV": 1.02, "gap_is_direct": false, "least_direct_gap_eV": 1.14, "density_g_per_cm3": 7.16, "volume_Å3_per_atom": 12.87, "magnetic_order": "antiferromagnetic", "kind_of_order_is_decided_in_this_method": true, "net_moment_μB_per_formula_unit": 0.0, "formation_energy_with_spin_orbit_eV_per_atom": -2.955, "band_gap_with_spin_orbit_eV": 1.02, "dimensions_of_bonding": 3, "is_polar": false, "nearest_neighbours_Å": {"Cu–O": 1.91, "Ta–O": 1.91, "Sr–O": 2.66}, "neighbours": {"Sr1 and Sr2": "12 O at 2.66 to 3.11 Å [SrO₁₂ cuboctahedron]", "Cu": "6 O (2 at 1.91 and 4 at 2.15 Å, the nearest two 180° apart) [CuO₆ octahedron, uneven bonds]", "Ta": "6 O at 1.91 to 2.05 Å [TaO₆ octahedron, angles 87 to 94°]", "O1 and O2": "2 Ta at 2.04 to 2.05 Å (180° apart) and 4 Sr at 2.81 to 2.90 Å", "O3": "1 Cu at 1.91 Å, 1 Ta at 1.92 Å (Cu–O–Ta 165°) and 4 Sr (1 at 2.66, 2 at 2.87 and 1 at 3.11 Å)", "O4": "1 Ta at 1.91 Å, 1 Cu at 2.15 Å (Ta–O–Cu 174°) and 4 Sr at 2.71 to 2.92 Å"}, "shortest_distances_of_other_pairs_Å": {"Sr–Ta": 3.38, "Sr–Cu": 3.44, "Cu–Ta": 3.8, "Sr–Sr": 3.81}, "lowest_mixture_of_other_formulas": [{"formula": "Sr5Ta4O15", "space_group": "P-3c1", "share_of_atoms": 0.8, "formation_energy_eV_per_atom": -3.329, "structure_is_from": "the Materials Project"}, {"formula": "SrCuO2", "space_group": "Cmcm", "share_of_atoms": 0.133, "formation_energy_eV_per_atom": -1.941, "structure_is_from": "the Materials Project"}, {"formula": "CuO", "space_group": "C2/c", "share_of_atoms": 0.067, "formation_energy_eV_per_atom": -0.771, "structure_is_from": "the Materials Project"}], "energy_above_that_mixture_meV_per_atom": 17}, "structure": {"cell": {"a": 9.697, "b": 5.719, "c": 6.972, "beta": 92.62}, "sites": [["Sr", "2a", 0, 0, 0], ["Sr", "4i", 0.3361, 0, 0.3383], ["Cu", "2c", 0, 0, 0.5], ["Ta", "4i", 0.3265, 0, 0.8218], ["O", "2b", 0, 0.5, 0], ["O", "4e", 0.25, 0.25, 0], ["O", "4i", 0.1486, 0, 0.6884], ["O", "8j", 0.1014, 0.2592, 0.3343]], "relaxed_in": "r²SCAN", "before_relaxation": {"source": "a calculated one from the Alexandria database", "space_group": "P-3m1", "cell": {"a": 5.709, "c": 7.037}, "sites": [["Sr", "1a", 0, 0, 0], ["Sr", "2d", "1/3", "2/3", 0.3417], ["Cu", "1b", 0, 0, 0.5], ["Ta", "2d", "1/3", "2/3", 0.823], ["O", "3e", 0.5, 0, 0], ["O", "6i", 0.1696, 0.8304, 0.6736]]}}, "notes_on_the_results": {"notes": ["In a separate calculation of its elastic constants at 0 K, a strain lowered the structure's energy, so it came out mechanically unstable. These values are for it undistorted.", "The crystal's relaxation began in space group P-3m1 with 15 atoms in the primitive cell, and didn't keep that symmetry.", "Through its 12 O, Sr1 shares faces with 6 Sr, 2 Cu and 6 Ta, and corners with 12 Sr. Through its 12 O, Sr2 shares faces with 6 Sr, 3 Cu and 5 Ta, and corners with 12 Sr. Through its 6 O, Cu shares faces with 8 Sr, and corners with 6 Ta. Through its 6 O, Ta shares faces with 8 Sr, and corners with 3 Cu and 3 Ta (Ta–O–Ta 180°).", "Without a U, the gap in r²SCAN of a compound with moments on an open d shell can be several times too narrow."]}, "run_times": {"relaxation_and_ground_state": ["The learned potential PET-MAD, first guess at the structure, which DFT may not use (15 atoms): 13 s on 4 vCPUs (AMD EPYC).", "r²SCAN single point, 6 runs (15 atoms): from 10 s (144 k-points, light settings) to 21 s (144 k-points, spin-polarised, light settings) on 4 vCPUs (AMD EPYC), summing to 88 s.", "r²SCAN single point, 15 runs (spin-polarised): from 8 s (15 atoms, 5×5×5 k-mesh, light settings) to 27 s (30 atoms, 108 k-points) on 16 vCPUs (AMD EPYC), summing to 4.1 min.", "r²SCAN relaxation, 3 runs (spin-polarised): from 20 s (15 atoms, 96 k-points, 10 steps) to 28 s (30 atoms, 45 k-points, 7 steps) on 16 vCPUs (AMD EPYC), summing to 71 s.", "r²SCAN single point with band energies, 4 runs (30 atoms, spin-polarised): from 12 s (24 k-points, bands at 12 k-points) to 42 s (108 k-points, bands at 76 k-points) on 16 vCPUs (AMD EPYC), summing to 2.3 min.", "r²SCAN+SOC single point with band energies (30 atoms, 24 k-points, bands at 12 k-points): 2.6 min on 16 vCPUs (AMD EPYC).", "Together these used 2.8 vCPU-hours."]}}